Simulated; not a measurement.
{"material": "amorphous Y₅₁Si₃₂Zr₁₇ oxide", "family": "amorphous high-κ oxides", "design": {"base": "Y", "second": "Si", "second_percent": 32, "third": "Zr", "third_percent": 17, "fourth": null, "fourth_percent": 0, "nitrogen": 0}, "nominal_atomic_percent": {"O": 63.57, "Si": 11.66, "Y": 18.58, "Zr": 6.19}, "method": "One cell of this glass, which learned potentials quenched from the melt and DFT then relaxed. One cell's values scatter about the glass's. Springs kept the hot anions from pairing. So fast a quench leaves more disorder than a real glass has, and the composition may really crystallise or unmix. VASP then calculated the cells in r²SCAN+rVV10 at one k-point, without spin. A cell counts as relaxed if no force is over 0.15 eV/Å. A learned potential proposes how the ions follow a strain or a field, and directions in which it slides are pinned. That can leave one cell's modulus a fifth too high. The moduli are Voigt's averages, an upper bound. Neighbours are counted within 1.32 times the cation's usual distance to its three nearest anions, and their means are over the cations. The mean bond length averages each kind of bond's median. The formation energy is from the elements' crystals and molecules, whose runs had their own cutoff and k-meshes, with no correction. The electrons' responses are plain r²SCAN's. The spectrum is of independent electrons on a finer mesh, with the empty bands raised by HSE06's shift. Tauc's line is fitted where α is 30,000 to 200,000 per cm, and no gap is given where it ends well below the cells' lowest transitions. The index is at 633 nm, from ε∞ in a finite field, with that spectrum's dispersion.", "check_against_measurements": {"summary": "Against measurements on dense films and bulk glasses of oxides and oxynitrides, this method's mean error, and its root-mean-square error in a change, were: density 1% low and 5% (45 cases); Young's modulus 18% low and 21% (29 cases); index 1% high and 3% (34 cases); dielectric constant κ 3% low and 37% (76 cases); Tauc gap 13% low and 23% (31 cases, and 1 with no value). Over amorphous materials of all sorts, they were 1% high and 2% for 50 bond lengths, and 1% high and 13% for 53 coordination numbers. No formation energy or thermal conductivity was compared.", "properties": {"density": {"bar": "met", "least_change_taken_as_resolved": "12%"}, "Young's modulus": {"bar": "missed, with an error in a change of 21% (23% among films), against a bar of 11% and 64% for predicting no change", "least_change_taken_as_resolved": "26%"}, "refractive index": {"bar": "missed, with an error in a change of 4.1% among films, against a bar of 3.5% and 19% for predicting no change", "least_change_taken_as_resolved": "7%"}, "dielectric constant κ": {"bar": "missed, with an error in a change of 37% (45% among films), against a bar of 15% and 90% for predicting no change", "least_change_taken_as_resolved": "57%"}, "Tauc gap": {"bar": "missed, with an error in a change of 23%, against a bar of 9% and 39% for predicting no change", "least_change_taken_as_resolved": "26%"}, "mean bond length": {"bar": "missed, with an error in a change of 2.7% among films, against a bar of 2% and 22% for predicting no change", "least_change_taken_as_resolved": "4%"}, "mean coordination number": {"bar": "missed, with an error in a change of 13% (15% among films), against a bar of 10% and 69% for predicting no change", "least_change_taken_as_resolved": "17%"}}}, "atoms_in_the_cell": {"O": 61, "Si": 11, "Y": 18, "Zr": 6}, "density_g_per_cm3": 4.576, "youngs_modulus_gpa": 101.976, "mean_coordination": 5.886, "mean_bond_length_angstrom": 2.147, "formation_energy_ev_per_atom": -3.55, "static_dielectric_constant": 14.638, "refractive_index": 1.898, "tauc_gap_ev": 5.809, "bulk_modulus_gpa": 94.078, "shear_modulus_gpa": 38.646, "electronic_dielectric_constant": 3.516, "hse06_gap_between_levels_at_gamma_ev": 5.683, "failures": [], "structure_from_the_learned_potential": {"cubic_cell_side_angstrom": 10.781, "positions_angstrom": {"O": [[5.084, 9.333, 7.946], [9.676, 2.89, 9.85], [8.944, 2.017, 4.249], [9.45, 6.904, 5.682], [5.92, 9.295, 0.252], [1.072, 3.773, 7.299], [7.484, 3.285, 5.995], [4.882, 0.647, 5.816], [5.889, 6.073, 7.201], [9.047, 10.144, 0.206], [4.706, 0.358, 3.33], [2.792, 7.979, 1.55], [4.686, 4.91, 2.015], [3.133, 3.199, 3.391], [2.015, 8.877, 7.127], [8.188, 7.593, 9.975], [1.492, 6.19, 8.487], [9.793, 4.272, 5.159], [6.279, 3.873, 10.234], [3.767, 7.751, 9.658], [9.289, 8.583, 3.317], [10.301, 5.836, 10.405], [0.646, 10.221, 3.07], [8.177, 6.313, 1.981], [3.555, 2.935, 6.2], [5.443, 3.931, 4.472], [2.819, 10.159, 4.825], [7.294, 1.497, 0.193], [1.519, 9.2, 9.924], [5.777, 2.624, 2.387], [2.196, 5.575, 0.655], [9.59, 2.347, 7.058], [1.167, 1.526, 5.303], [7.322, 10.698, 2.19], [0.696, 5.117, 2.904], [6.997, 7.022, 4.723], [3.56, 4.655, 8.302], [0.064, 0.22, 7.99], [0.016, 8.047, 0.988], [2.887, 0.694, 7.534], [0.53, 2.547, 2.888], [7.648, 8.851, 7.458], [7.394, 0.096, 5.548], [2.564, 0.361, 1.388], [2.151, 5.627, 5.536], [7.856, 0.539, 8.541], [5.429, 1.761, 7.906], [3.696, 2.436, 0.341], [1.553, 3.725, 9.683], [8.496, 5.463, 8.409], [5.678, 6.356, 0.03], [4.316, 6.613, 4.353], [5.83, 7.921, 2.55], [9.574, 1.216, 1.737], [3.841, 0.166, 10.025], [5.346, 8.994, 4.893], [10.206, 7.621, 8.455], [1.257, 1.245, 10.22], [10.519, 9.469, 5.442], [9.027, 3.744, 2.173], [0.844, 7.617, 4.017]], "Si": [[9.044, 2.924, 5.687], [9.715, 2.429, 2.821], [4.086, 1.663, 6.977], [8.27, 0.551, 1.037], [4.654, 3.671, 3.068], [2.777, 1.164, 10.76], [0.012, 8.995, 3.86], [5.59, 7.537, 4.104], [9.3, 6.543, 9.314], [4.4, 10.287, 4.675], [1.937, 4.647, 8.381]], "Y": [[7.816, 5.568, 6.343], [4.264, 5.07, 6.123], [2.447, 6.371, 3.008], [4.145, 4.49, 10.465], [9.7, 6.124, 3.508], [0.759, 7.152, 6.541], [7.919, 8.338, 1.356], [0.383, 4.176, 0.786], [6.537, 1.79, 4.38], [7.593, 2.701, 9.022], [9.259, 9.612, 8.812], [8.227, 8.835, 5.312], [0.54, 10.153, 0.876], [2.252, 1.067, 3.386], [6.95, 4.671, 1.327], [5.382, 0.656, 1.066], [1.305, 3.716, 4.954], [6.116, 7.505, 8.789]], "Zr": [[0.238, 2.28, 8.609], [3.182, 9.453, 8.708], [4.642, 7.88, 0.8], [1.226, 10.663, 6.379], [6.476, 10.675, 7.334], [1.329, 7.234, 10.532]]}}, "structure_relaxed_by_dft": {"cubic_cell_side_angstrom": 10.759, "positions_angstrom": {"O": [[5.058, 9.308, 7.929], [9.653, 2.889, 9.841], [8.942, 1.991, 4.236], [9.423, 6.873, 5.665], [5.905, 9.289, 0.245], [1.059, 3.792, 7.279], [7.469, 3.234, 5.998], [4.869, 0.636, 5.819], [5.885, 6.064, 7.173], [9.019, 10.12, 0.202], [4.707, 0.36, 3.331], [2.774, 7.967, 1.538], [4.697, 4.92, 2.007], [3.139, 3.216, 3.389], [2.003, 8.86, 7.111], [8.172, 7.568, 9.95], [1.503, 6.199, 8.489], [9.761, 4.252, 5.142], [6.259, 3.871, 10.193], [3.741, 7.732, 9.643], [9.26, 8.567, 3.307], [10.292, 5.821, 10.378], [0.644, 10.213, 3.073], [8.158, 6.299, 1.966], [3.544, 2.93, 6.185], [5.459, 3.934, 4.467], [2.806, 10.139, 4.823], [7.272, 1.504, 0.182], [1.491, 9.182, 9.899], [5.773, 2.624, 2.375], [2.206, 5.557, 0.668], [9.592, 2.328, 7.048], [1.166, 1.533, 5.288], [7.31, 10.7, 2.195], [0.697, 5.104, 2.902], [6.988, 6.982, 4.701], [3.559, 4.655, 8.28], [0.075, 0.222, 7.99], [10.759, 8.023, 1.0], [2.864, 0.704, 7.527], [0.545, 2.546, 2.867], [7.617, 8.825, 7.443], [7.382, 0.089, 5.537], [2.567, 0.347, 1.39], [2.146, 5.63, 5.521], [7.851, 0.535, 8.523], [5.413, 1.755, 7.908], [3.684, 2.445, 0.368], [1.563, 3.72, 9.663], [8.474, 5.422, 8.395], [5.671, 6.347, 0.017], [4.303, 6.594, 4.337], [5.819, 7.906, 2.538], [9.568, 1.219, 1.712], [3.822, 0.18, 9.998], [5.342, 8.969, 4.884], [10.165, 7.588, 8.402], [1.239, 1.259, 10.227], [10.478, 9.445, 5.44], [9.013, 3.74, 2.18], [0.841, 7.607, 4.011]], "Si": [[9.031, 2.893, 5.678], [9.705, 2.418, 2.812], [4.074, 1.662, 6.971], [8.252, 0.56, 1.026], [4.662, 3.682, 3.063], [2.766, 1.175, 10.75], [0.003, 8.983, 3.854], [5.583, 7.511, 4.088], [9.28, 6.514, 9.29], [4.39, 10.262, 4.674], [1.936, 4.652, 8.362]], "Y": [[7.802, 5.53, 6.319], [4.261, 5.062, 6.108], [2.445, 6.359, 3.004], [4.139, 4.493, 10.442], [9.676, 6.117, 3.489], [0.751, 7.134, 6.524], [7.903, 8.319, 1.347], [0.397, 4.154, 0.798], [6.537, 1.767, 4.351], [7.57, 2.702, 8.984], [9.248, 9.589, 8.791], [8.197, 8.802, 5.304], [0.531, 10.137, 0.88], [2.257, 1.08, 3.379], [6.952, 4.654, 1.307], [5.365, 0.662, 1.07], [1.303, 3.723, 4.945], [6.098, 7.477, 8.769]], "Zr": [[0.244, 2.285, 8.602], [3.162, 9.441, 8.691], [4.63, 7.868, 0.792], [1.206, 10.643, 6.365], [6.46, 10.644, 7.325], [1.336, 7.217, 10.526]]}}, "run_times": ["melt and quench on the learned potential PET-MAD-S 1.6 (with VASP's single points, to correct its pressure), 6 runs (96 to 99 atoms): 7,235 to 7,735 s each on 4 vCPUs (AMD EPYC).", "r²SCAN+rVV10 relaxation in VASP, 6 runs (96 to 99 atoms): 354 to 882 s each on 16 vCPUs (AMD EPYC).", "r²SCAN response to a field in VASP, 4 runs (96 to 99 atoms): 2,449 to 5,791 s each on 16 vCPUs (AMD EPYC, Intel Xeon).", "r²SCAN+rVV10 force constants in VASP, 4 runs (96 to 99 atoms): 599 to 999 s each on 16 vCPUs (AMD EPYC).", "r²SCAN+rVV10 elastic constants in VASP, 6 runs (96 to 99 atoms): 844 to 7,795 s each on 16 vCPUs (AMD EPYC, Intel Xeon).", "HSE06 levels in VASP, 4 runs (96 to 99 atoms): 170 to 378 s each on 16 vCPUs (AMD EPYC, Intel Xeon).", "r²SCAN optical spectrum in VASP, 4 runs (96 to 99 atoms): 897 to 1,005 s each on 16 vCPUs (AMD EPYC)."]}